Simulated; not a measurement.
{"formula": "MnCu5Ga2", "space_group": "P4/mmm", "property": "magnetocrystalline anisotropy and orbital moments", "method": {"name": "r²SCAN with spin–orbit coupling, in the projected form, by second variation, summed by tetrahedra", "program": "dft", "known_error": "On 20 ferromagnetic metals in our tests, given their measured structures and orders, it had the measured easy direction for 16 and the anisotropy constant within a factor of two for 10, but another order can reverse its sign. r²SCAN has no unique form for spins that can tilt. On 60 random magnets with small cells, in the DFT code but with smearing, older PAW data and coarser k-meshes, the spin–orbit part in its multicollinear form, which we trust less, differed from the projected form's by a median of 21%, and had the other sign for 6. In the projected form, second variation came within 10% of self-consistent runs for 56 of the 58 of those that had both."}, "notes": ["The anisotropy is for 0 K, and includes the dipolar energy. We haven't tested the orbital moments against measurements.", "An element's sites are numbered as they come in the structure.", "The remaining notes are on the crystal's structure and ground state.", "r²SCAN can give a metal moments that are too large, or that the real one lacks, and can choose the wrong order."], "caution": "The crystal's structure or ground state is in some doubt; see the notes after the results.", "values": {"anisotropy_constant_MJ_per_m3": 0.03, "anisotropy_energy_meV_per_magnetic_atom": 0.019, "easy_axis": "c", "direction_is_clear_of_the_k_point_error": true, "orbital_moments_μB": {"spins along c": {"Mn": 0.013, "Cu2": 0.002}, "spins along a": {"Mn": 0.008, "Cu2": 0.003}}}, "structure": {"cell": {"a": 4.171, "c": 5.781}, "sites": [["Mn", "1a", 0, 0, 0], ["Cu", "1d", 0.5, 0.5, 0.5], ["Cu", "4i", 0, 0.5, 0.2575], ["Ga", "1b", 0, 0, 0.5], ["Ga", "1c", 0.5, 0.5, 0]], "relaxed_in": "r²SCAN", "starting_structure": "a calculated one from the Open Quantum Materials Database"}, "ground_state": {"method": "r²SCAN", "program": "dft", "energy_above_hull_meV_per_atom": 34, "magnetic_order": "antiferromagnetic"}, "notes_on_the_results": {"notes": ["In the calculated order, spins are parallel out to 4.17 Å, and opposed in all of the Mn–Mn pairs at 5.78 Å and in none at 5.90 Å. The real crystal's pattern can be another.", "Spin–orbit coupling is added to the collinear state by second variation. In r²SCAN the spin moments within atomic spheres are Mn ±3.80, Ga2 ±0.04 μB.", "The easy axis is c. Spins at right angles to it, along a, cost 0.0185 meV per magnetic atom more, so K = 0.0295 MJ/m³, to within about 0.0035 from the k-points and how they are summed.", "In meV per magnetic atom, the energy along a less that along c is made of +0.093 from spin–orbit coupling in second variation with smearing, +0.000 from removing the smearing and −0.074 from the dipolar fields between the atoms (without a sample's shape). Half the change in each element's spin–orbit energy is Mn +0.089, Cu +0.018, Ga −0.014. That splits what two elements cause together equally between them, and would add up to the first part if second order were exact.", "Orbital moments are means over a site's atoms, projected on orthogonalised (Löwdin) atomic orbitals, in second variation, and positive where parallel to the atom's spin.", "The dipolar part is summed over the spin density of the run without spin–orbit coupling. It leaves out each atom's field on itself, taking an atom to be all the points that lie nearest to it.", "In its projected form, r²SCAN sees the spin density only along the direction that is being tested, so a tilt of the spins away from that direction has no exchange field.", "The finest k-mesh has 1,600 points. The directions' energies are summed on it by tetrahedra, which have no smearing but converge more slowly with the k-mesh. The density, the spin and orbital moments and the elements' shares have a Gaussian smearing of 0.1 eV. The PAW data and the cutoff, of 528 eV, are the defaults of the DFT code.", "The remaining notes are on the crystal's structure and ground state.", "Against the structure on which the magnetic orders were first compared, the lowest one's relaxation strains the crystal by up to 2.2%."]}, "run_times": {"this_property": ["r²SCAN single point (16 atoms, 200 k-points, spin-polarised): 45 s on 8 vCPUs (Intel Xeon).", "NumPy and SciPy, dipolar sum over the spin density: 14 s on 8 vCPUs (Intel Xeon).", "r²SCAN single point with force-theorem magnetic anisotropy, continued from the converged state (16 atoms, 200 k-points, 1,600-point k-mesh for the non-self-consistent bands, spin-polarised): 9.4 min on 8 vCPUs (Intel Xeon).", "Together these used 83 vCPU-minutes."]}}